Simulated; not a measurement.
{"formula": "CaHfO3", "space_group": "Cmcm", "property": "orbital make-up of the electronic states", "method": {"name": "r²SCAN, with Löwdin's projections of the states", "program": "our DFT code", "known_error": "In our tests on 61 crystals, our DFT code and VASP agreed within 0.05 eV on a centre and 1 point on a share nine times in ten, but another choice of orbitals often changes a share by 10 to 60% of itself, and typically moves a centre by 0.1 eV, or by 0.3 for an early metal's d and 0.7 for a metal's p."}, "notes": ["Our DFT code projects the states on free atoms' orbitals, made orthogonal by Löwdin's method, and our own script averages over energy, so counts and shares are approximate.", "A shell's centre is the mean energy of the middle 80% of its filled states, over all its element's atoms, and its marks are the means around their 10% and 90% points. Its count includes its share of the bonds, so a formally empty shell has one too.", "What a shell has below the lowest energy that is counted, as in the 2s bands of N, O and F, is left out, so its count can be short.", "Energies are from the valence-band top, and states are counted down to −12 eV. A shell may have gaps between its marks, so its centre is a mean and needn't be a level. Weight in a distant band can pull a mark far out, and the centre too.", "The shares of the highest filled and the lowest empty state are means over any states that are degenerate with them. Those within 0.3 eV can differ, since a flatter band nearby can outweigh that state.", "The rest of the states lies in shells that aren't named, such as most elements' outer s, or in no orbital, as between the atoms. Most metals' empty p shells aren't projected on, so their neighbours' counts and shares take in part of that weight.", "The empty d shell of Ca is projected on for the shares, and not for the counts.", "The d shell of Ca is wide enough to take in part of the neighbours' states, so its weight in the filled states can be too high.", "These states are calculated without spin–orbit coupling, which would split Hf 5d.", "The remaining notes are on the crystal's structure and ground state.", "The gap in r²SCAN is typically 20 to 30% too narrow, by our tests."], "caution": "The crystal's structure or ground state is in some doubt; see the notes after the results.", "values": {"filled_shells": {"Hf 5d": {"electrons_per_atom": 1.8, "centre_eV": -2.81, "lower_mark_eV": -3.8, "upper_mark_eV": -1.3}, "O 2p": {"electrons_per_atom": 5.1, "centre_eV": -1.72, "lower_mark_eV": -3.5, "upper_mark_eV": -0.3}}, "shares_within_0.3_eV_of_the_valence_band_top_percent": {"O 2p": 95, "Ca 3d": 2, "Hf 5d": 1, "the rest": 2}, "shares_within_0.3_eV_of_the_conduction_band_bottom_percent": {"Hf 5d": 76, "Ca 3d": 19, "O 2p": 3, "the rest": 1}, "shares_of_the_highest_filled_state_percent": {"O 2p": 97, "Ca 3d": 1, "the rest": 3}, "shares_of_the_lowest_empty_state_percent": {"Hf 5d": 77, "Ca 3d": 20, "O 2p": 2, "the rest": 1}}, "structure": {"cell": {"a": 7.967, "b": 8.032, "c": 8.041}, "sites": [["Ca", "4c", 0, 0.0071, 0.25], ["Ca", "4c", 0, 0.4819, 0.25], ["Hf", "8d", 0.25, 0.25, 0], ["O", "8e", 0.1864, 0, 0], ["O", "8f", 0, 0.3088, 0.5521], ["O", "8g", 0.1904, 0.2582, 0.25]], "relaxed_in": "r²SCAN", "starting_structure": "a calculated one from the Alexandria database"}, "ground_state": {"method": "r²SCAN", "program": "our DFT code", "energy_above_hull_meV_per_atom": 32, "magnetic_order": "none"}, "notes_on_the_results": {"notes": ["The remaining notes are on the crystal's structure and ground state.", "The crystal lies 32 meV per atom above another structure of this formula, one from the Materials Project in space group Pnma."]}, "run_times": {"this_property": ["Our DFT code, r²SCAN single point with density of states, 2 runs (20 atoms, 75 k-points, 700-point k-mesh for the density of states): 30 to 34 s each on 16 vCPUs (AMD EPYC).", "Of these, the runs added for the analysis of the shells (methods run: r²SCAN) used 8.0 vCPU-minutes.", "Of these, the runs added for the analysis of the band edges (methods run: r²SCAN) used 9.1 vCPU-minutes.", "A calculation may also rest on runs that weren't added for it."]}}